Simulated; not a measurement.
{"formula": "Ca2Au4Al5", "space_group": "Fmmm", "property": "orbital make-up of the electronic states", "method": {"name": "r²SCAN, with Löwdin's projections of the states", "program": "our DFT code", "known_error": "In our tests on 61 crystals, our DFT code and VASP agreed within 0.05 eV on a centre and 1 point on a share nine times in ten, but another choice of orbitals often changes a share by 10 to 60% of itself, and typically moves a centre by 0.1 eV, or by 0.3 for an early metal's d and 0.7 for a metal's p."}, "notes": ["Our DFT code projects the states on free atoms' orbitals, made orthogonal by Löwdin's method, and our own script averages over energy, so counts and shares are approximate.", "A shell's centre is the mean energy of the middle 80% of its filled states, over all its element's atoms, and its marks are the means around their 10% and 90% points. Its count includes its share of the bonds, so a formally empty shell has one too.", "Energies are from the Fermi level, and states are counted down to −12 eV, or −17 for Al 3p. A shell may have gaps between its marks, so its centre is a mean and needn't be a level. Weight in a distant band can pull a mark far out, and the centre too.", "Densities of states are of both spins, and are converged to about 5%, except beside narrow peaks and in dips. Those at the Fermi level are averaged over about 0.1 eV, so beside a steep edge they take in its tail.", "The rest of the states lies in shells that aren't named, such as most elements' outer s, or in no orbital, as between the atoms. Most metals' empty p shells aren't projected on, so their neighbours' counts and shares take in part of that weight.", "The empty d shell of Ca is projected on for the shares, and not for the counts.", "The d shell of Ca is wide enough to take in part of the neighbours' states, so its weight at the Fermi level can be too high.", "These states are calculated without spin–orbit coupling, which would split Au 5d."], "values": {"filled_shells": {"Au 5d": {"electrons_per_atom": 9.6, "centre_eV": -5.62, "lower_mark_eV": -6.7, "upper_mark_eV": -4.1}, "Al 3p": {"electrons_per_atom": 2.6, "centre_eV": -3.57, "lower_mark_eV": -7.8, "upper_mark_eV": -0.6}}, "states_at_the_fermi_level_per_eV_per_atom": 0.27, "mean_states_per_eV_per_atom_in_ranges_from_the_fermi_level": {"−1.5 to 0 eV": 0.34, "−0.3 to 0 eV": 0.31, "0 to 0.3 eV": 0.27, "0 to 1.5 eV": 0.32}, "shares_at_the_fermi_level_percent": {"Al 3p": 54, "Ca 3d": 17, "Au 5d": 9, "the rest": 20}, "states_at_the_fermi_level_per_eV_per_atom_of_its_element": {"Ca 3d": 0.26, "Au 5d": 0.064, "Al 3p": 0.32}}, "structure": {"cell": {"a": 5.487, "b": 9.595, "c": 16.627}, "sites": [["Ca", "8i", 0, 0, 0.3757], ["Au", "16m", 0, 0.1596, 0.131], ["Al", "4a", 0, 0, 0], ["Al", "8e", 0.25, 0.25, 0], ["Al", "8f", 0.25, 0.25, 0.25]], "relaxed_in": "r²SCAN", "starting_structure": "a calculated one from the Alexandria database"}, "ground_state": {"method": "r²SCAN", "program": "our DFT code", "energy_above_hull_meV_per_atom": 79, "magnetic_order": "none"}, "notes_on_the_results": {"notes": ["Within 1.5 eV of the Fermi level the density of states, per eV and atom and averaged over about 0.1 eV, is highest (0.44) at −1.40 eV. Within 1.5 eV of the Fermi level it is lowest (0.26) at +0.05 eV."]}, "run_times": {"this_property": ["Our DFT code, r²SCAN single point with density of states, 2 runs (11 atoms, 8×8×8 k-mesh, 14×14×14 k-mesh for the density of states): 34 to 40 s each on 16 vCPUs.", "Of these, the runs added for the analysis of the shells (methods run: r²SCAN) used 9.1 vCPU-minutes.", "Of these, the runs added for the analysis of the Fermi level (methods run: r²SCAN) used 11 vCPU-minutes.", "A calculation may also rest on runs that weren't added for it."]}}